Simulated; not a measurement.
{"formula": "Ba3LaIn4", "space_group": "P4/mmm", "property": "relaxed structure and formation energy", "method": {"name": "r²SCAN", "program": "dft", "known_error": "On alloys and other crystals with few anions or none in our tests, it missed measured formation enthalpies by 0.05 eV per atom and volumes by 1.5% on average. Its competing phases and elements may have used any of our builds. Put on one zero, their energies agreed within 0.13 meV per atom in nine of ten, but about one magnetic run in fifty ended in another state."}, "notes": ["A learned potential took the relaxation's first steps, and DFT finished it. No distortion of lower symmetry was looked for, except any that an order of spins or orbitals brings, so the crystal may be unstable against one.", "The hull is built from a list of measured and predicted phases of these elements, in the same method. Most of those were relaxed by a learned potential and then loosely by DFT, which in a few left the potential's cell as it was.", "The states at the Fermi level are averaged over about 0.1 eV.", "A label such as Ba1 counts that element's sites, in the structure's order.", "The formation energy is relative to bcc Ba, double hcp La and tetragonal In.", "Our list of phases has no other structure of this formula, so none was compared."], "caution": "Some of these results are doubtful; see the notes after them.", "structure": {"cell": {"a": 4.185, "c": 16.814}, "sites": [["Ba", "1a", 0, 0, 0], ["Ba", "2g", 0, 0, 0.2609], ["La", "1b", 0, 0, 0.5], ["In", "2h", 0.5, 0.5, 0.128], ["In", "2h", 0.5, 0.5, 0.3977]], "relaxed_in": "r²SCAN", "before_relaxation": {"source": "a calculated one from the Alexandria database", "space_group": "P4/mmm", "cell": {"a": 4.179, "c": 16.917}, "sites": [["Ba", "1a", 0, 0, 0], ["Ba", "2g", 0, 0, 0.2591], ["La", "1b", 0, 0, 0.5], ["In", "2h", 0.5, 0.5, 0.1267], ["In", "2h", 0.5, 0.5, 0.3962]]}}, "values": {"formation_energy_eV_per_atom": -0.549, "energy_above_hull_meV_per_atom": 50, "cohesive_energy_eV_per_atom": 3.0, "band_gap_eV": 0.0, "states_at_fermi_level_per_eV_per_atom": 0.44, "unenhanced_sommerfeld_coefficient_mJ_per_K2_per_mol_of_atoms": 1.05, "density_g_per_cm3": 5.7, "volume_Å3_per_atom": 36.82, "magnetic_order": "antiferromagnetic", "kind_of_order_is_decided_in_this_method": true, "net_moment_μB_per_formula_unit": 0.0, "dimensions_of_bonding": 3, "is_polar": false, "nearest_neighbours_Å": {"La–In": 3.42, "Ba–In": 3.66}, "neighbours": {"Ba1": "8 In at 3.66 Å and 4 Ba at 4.19 Å", "Ba2": "8 In (4 at 3.71 and 4 at 3.75 Å), 1 La at 4.02 Å and 4 Ba at 4.19 Å", "La": "8 In at 3.42 Å and 2 Ba at 4.02 Å", "In1": "8 Ba (4 at 3.66 and 4 at 3.71 Å)", "In2": "4 La at 3.42 Å, 1 In at 3.44 Å and 4 Ba at 3.75 Å"}, "lowest_mixture_of_other_formulas": [{"formula": "BaIn", "space_group": "Cmcm", "share_of_atoms": 0.75, "formation_energy_eV_per_atom": -0.579, "structure_is_from": "the Materials Project"}, {"formula": "LaIn", "space_group": "I4/mmm", "share_of_atoms": 0.25, "formation_energy_eV_per_atom": -0.66, "structure_is_from": "our own calculations"}], "energy_above_that_mixture_meV_per_atom": 50}, "notes_on_the_results": {"notes": ["The relaxed crystal is itself among the listed phases, one from Alexandria.", "Only some starts reach its moments, and DFT often gives such a metal moments that the real one lacks, so this one's may not be real."]}, "run_times": {"relaxation_and_ground_state": ["The learned potential PET-MAD, first guess at the structure, which DFT may not use (8 atoms): 14 s on 4 vCPUs (AMD EPYC).", "r²SCAN single point, 5 runs (8 atoms): from 9 s (144 k-points, light settings) to 29 s (144 k-points, spin-polarised, light settings) on 4 vCPUs (AMD EPYC), summing to 89 s.", "r²SCAN single point, 10 runs (16 atoms, 72 k-points, spin-polarised, light settings): 8 to 19 s each on 16 vCPUs (AMD EPYC), summing to 2.2 min.", "r²SCAN relaxation, 3 runs: from 14 s (8 atoms, 288 k-points, 5 steps) to 33 s (16 atoms, 144 k-points, spin-polarised, 3 steps) on 16 vCPUs (AMD EPYC), summing to 65 s.", "r²SCAN single point with band energies (16 atoms, 144 k-points, bands at 63 k-points, spin-polarised): 49 s on 16 vCPUs (AMD EPYC).", "Together these used 72 vCPU-minutes."]}}